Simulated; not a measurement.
{"formula": "Ca2Ir2P", "space_group": "C2/c", "property": "optical response and colour of a metal", "method": {"name": "r²SCAN", "program": "dft", "known_error": "In our tests on 21 metals, its reflectance near 633 nm missed the measured one by 4 percentage points in the median, but by 19 to 28 in copper, TiN and AuAl₂, and in an earlier test by 38 in VN."}, "notes": ["The spectrum is that of independent particles, without local fields or spin–orbit coupling. The free electrons' damping isn't calculated, but taken as 0.1 eV. The transitions between bands are smeared by 0.1 eV, and their lifetimes, which would smooth peaks and dips, are left out.", "A reflectance is a flat surface's at normal incidence, and the colour is that of its mirror reflection in daylight. They and ε are means over polarisations. The film is free-standing and has that mean ε, and the sunlight is AM1.5G. The sphere is far smaller than the wavelength, and a value for a range is a mean over photon energy. The dip is the lowest clear local minimum from 390 to 750 nm, and its place is only rough.", "The lowest plasmon is taken as the first energy at which ε₁ rises through zero with an ε₂ under 2, or under 5 if that zero is sharp. The strongest peak of energy loss can lie far higher. Over 8 eV ε₁ often grazes zero, so the plasmon can be many eV wide, and another zero could have counted. Its energy hasn't been tested against measurement."], "values": {"unscreened_plasma_energy_of_free_electrons_eV": 2.41, "least_unscreened_plasma_energy_over_polarisations_eV": 1.34, "polarisation_of_plasmon_and_onset": "in the direction in which the crystal conducts best", "lowest_plasmon_eV": 14.3, "interband_onset_eV": null, "reflectance_percent": {"450 nm": 40, "550 nm": 41, "633 nm": 41, "650 nm": 42}, "permittivity_at_633_nm": {"ε1": 3.3, "ε2": 13}, "dip_in_reflectance": {"wavelength_nm": 520, "reflectance_percent": 39}, "interband_ε2": {"0.5 eV": 34, "0.75 eV": 32, "1 eV": 20, "1.25 eV": 15, "1.5 eV": 13, "2 eV": 12, "3 eV": 10, "5 eV": 6.8}, "colour_CIELAB": {"L*": 70, "a*": 1, "b*": 1, "C*": 1}, "sunlight_absorbed_by_an_opaque_piece_percent": 54, "daylight_through_a_10_nm_film_percent": 38, "width_of_hyperbolic_range_eV": 0.0, "absorption_of_a_small_sphere_in_water_um2_per_um3": {"400 to 700 nm": 14, "700 to 1350 nm": 6.5}, "mean_interband_ε2_from_800_to_2500_nm": 22}, "structure": {"cell": {"a": 9.459, "b": 5.771, "c": 7.355, "beta": 99.69}, "sites": [["Ca", "8f", 0.1505, 0.125, 0.1473], ["Ir", "8f", 0.1236, 0.3621, 0.5065], ["P", "4e", 0, 0.5688, 0.25]], "relaxed_in": "r²SCAN", "starting_structure": "a calculated one from the Alexandria database"}, "ground_state": {"method": "r²SCAN", "program": "dft", "energy_above_hull_meV_per_atom": 64, "magnetic_order": "none"}, "notes_on_the_results": {"notes": ["The free electrons' plasma energy is 2.41 eV (3.6 at 15° from c, 1.7 at 25° from a and 1.3 along b). The plasmon is given for light polarised in the direction in which the crystal conducts best. That polarisation's ε₁ first rises through zero at 1.56 eV, but with an ε₂ of 17 that is too damped to count as a plasmon. The lowest zero that is sharp, or has little loss, is the plasmon at 14.30 eV.", "Up to 8 eV, the mean ε₂ of the transitions between bands has a local peak of 13 at 3.9 eV. For light polarised in the direction in which the crystal conducts best, the ε₂ of the transitions between bands is already over 1 at 0.3 eV, the lowest energy that is looked at, so no onset is given. A clear window, in which it stays under 1 just above the plasmon, is looked for only where the plasmon lies under 5 eV.", "At 633 nm, by axis, ε is −3.1 + 19i at 19° from c, 6.0 + 7.7i along b and 6.9 + 11i at 29° from a. Depending on the polarisation, the reflectance runs from 31 to 56%, a contrast of 24 points by the unrounded values.", "The absorption of a small sphere of it in water has no strong, clear peak between 0.5 and 5 eV, but rises to 62 μm² per μm³ by 5 eV. The sphere's plasmon needs ε₁ near −3.5 and a small ε₂.", "From 4.56 eV to 7.88 eV, ε₁ is negative for one polarisation and positive for another, and that is the widest of several such stretches. But to count as hyperbolic it has to be larger in size than ε₂ in both, and no such range is 0.05 eV wide. Within that stretch it comes nearest at 7.36 eV, where ε is −1.1 + 5.5i at 13° from c and 1.3 + 6.2i along b."]}, "run_times": {"this_property": ["r²SCAN single point with independent-particle optics (10 atoms, 300 k-points, 150-point k-mesh for the optics, 158 bands, k·p interpolation between the k-points): 2.8 min on 4 vCPUs (AMD EPYC)."]}}